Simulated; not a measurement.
{"formula": "Sc3Zn4Ge4", "space_group": "C2/m", "property": "Bader charges", "method": {"name": "r²SCAN, with Bader's analysis of the density", "program": "our DFT code", "known_error": "In our tests on over 100 crystals, our DFT code's and VASP's mean charges of an element differed by 0.01 e in the median, and by about 0.3 e at most, in perchlorates, where our DFT code's match a calculation with all the electrons."}, "notes": ["Sites are numbered by element in the order of the structure's list, and are given only where an element's atoms differ by 0.05 e or more.", "A Bader charge is not an oxidation state: in a salt it's usually smaller, and in an alloy it also counts how the atoms share the space.", "Our own script averages the atoms' charges, and gives any maximum of the density on a bond between two like atoms of a non-metal or metalloid to those atoms.", "Electrons between the atoms, as in an electride, count as an atom's unless the density has a maximum there."], "values": {"mean_charges_e": {"Sc": 1.51, "Zn": -0.09, "Ge": -1.04}, "charges_of_unlike_sites_e": {"Zn1": -0.15, "Zn2": -0.03, "Ge1": -0.88, "Ge2": -1.21}, "mean_basin_volumes_Å3": {"Sc": 12.3, "Zn": 15.7, "Ge": 22.9}}, "structure": {"cell": {"a": 14.912, "b": 4.002, "c": 6.823, "beta": 110.06}, "sites": [["Sc", "2a", 0, 0, 0], ["Sc", "4i", 0.1236, 0, 0.601], ["Zn", "4i", 0.3341, 0, 0.6586], ["Zn", "4i", 0.3455, 0, 0.0464], ["Ge", "4i", 0.2182, 0, 0.209], ["Ge", "4i", 0.4976, 0, 0.6849]], "relaxed_in": "r²SCAN", "starting_structure": "a calculated one from the Alexandria database"}, "ground_state": {"method": "r²SCAN", "program": "our DFT code", "energy_above_hull_meV_per_atom": 93, "magnetic_order": "none"}, "notes_on_the_results": {"notes": ["The remaining notes are on the crystal's structure and ground state.", "The crystal's relaxation began in space group P-1 with 11 atoms in the primitive cell, and ended within 0.03 Å of the higher symmetry of space group C2/m."]}, "run_times": {"this_property": ["Our DFT code, r²SCAN single point with Bader charges (11 atoms, 480 k-points): 27 s on 16 vCPUs (AMD EPYC)."]}}